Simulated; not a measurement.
{"formula": "DyYO2(CN2)", "space_group": "P3m1", "property": "relaxed structure and formation energy", "method": {"name": "r²SCAN", "program": "our DFT code", "known_error": "On compounds of trivalent lanthanides with 4f in the core in our tests, it missed measured volumes by 1.5% and five formation enthalpies by 0.1 eV per atom on average. Its competing phases and elements may have used any of our builds. Put on one zero, their energies agreed within 0.13 meV per atom in nine of ten, but about one magnetic run in fifty ended in another state."}, "notes": ["A learned potential took the relaxation's first steps, and DFT finished it. No distortion of lower symmetry was looked for, except any that an order of spins or orbitals brings, so the crystal may be unstable against one.", "The hull is built from a list of measured and predicted phases of these elements, in the same method. Most of those were relaxed by a learned potential and then loosely by DFT, which in a few left the potential's cell as it was.", "A label such as O1 counts that element's sites, in the structure's order.", "Our list of phases has no other structure of this formula, so none was compared.", "Dy is calculated as trivalent, with its 4f electrons held in the core, so their moment and levels are left out. Its PAW file is pslibrary's, regenerated with an added f projector that was set by agreement with VASP.", "Holding 4f in the core leaves false steps in formation energy from one lanthanide to the next. In our tests against measurement, and relative to La₂O₃, the sesquioxides in plain r²SCAN are bound too weakly by 0.4 eV for each Pr, 0.25 for Nd and 0.1 for Sm, and too strongly by up to 0.1 for Tb to Er and 0.2 for Tm. Gd's and Lu's, with 4f in the valence, are 0.15 and 0.2 too weak on that scale. The steps are smaller in alloys. The energy above the hull mostly cancels these steps. A frozen 4f shell overstates the lanthanides' contraction. In our r²SCAN tests against measured cells, insulators' volumes were typically 2% too large with Pr or Nd and 1 to 2% too small with Dy to Tm, against 0.5% too large with Y, La or Lu.", "The gap in r²SCAN is usually too narrow, but the 4f levels that are left out, above all Pr's and Tb's, can really lie inside a wide gap, and make the real one narrower still."], "structure": {"cell": {"a": 3.707, "c": 8.167}, "sites": [["Dy", "1a", 0, 0, 0], ["Y", "1b", "1/3", "2/3", 0.3545], ["C", "1c", "2/3", "1/3", 0.6771], ["O", "1a", 0, 0, 0.2795], ["O", "1b", "1/3", "2/3", 0.0737], ["N", "1c", "2/3", "1/3", 0.5268], ["N", "1c", "2/3", "1/3", 0.8272]], "relaxed_in": "r²SCAN", "before_relaxation": {"source": "a calculated one from the Open Quantum Materials Database", "space_group": "P3m1", "cell": {"a": 3.706, "c": 8.156}, "sites": [["Dy", "1a", 0, 0, 0], ["Y", "1b", "1/3", "2/3", 0.3552], ["C", "1c", "2/3", "1/3", 0.6773], ["O", "1a", 0, 0, 0.2797], ["O", "1b", "1/3", "2/3", 0.0729], ["N", "1c", "2/3", "1/3", 0.5257], ["N", "1c", "2/3", "1/3", 0.8286]]}}, "values": {"formation_energy_eV_per_atom": -2.415, "energy_above_hull_meV_per_atom": 0, "band_gap_eV": 4.36, "gap_is_direct": true, "least_direct_gap_eV": 4.36, "density_g_per_cm3": 5.53, "volume_Å3_per_atom": 13.88, "magnetic_order_without_4f_moments": "none", "dimensions_of_bonding": 3, "is_polar": true, "nearest_neighbours_Å": {"C–N": 1.23, "Dy–O": 2.22, "Y–O": 2.23}, "neighbours": {"Dy": "4 O (3 at 2.22 and 1 at 2.28 Å) and 3 N at 2.56 Å", "Y": "4 O (3 at 2.23 and 1 at 2.29 Å) and 3 N at 2.56 Å", "C": "2 N at 1.23 Å (180° apart)", "O1": "3 Y at 2.23 Å and 1 Dy at 2.28 Å", "O2": "3 Dy at 2.22 Å and 1 Y at 2.29 Å", "N1": "1 C at 1.23 Å and 3 Y at 2.56 Å", "N2": "1 C at 1.23 Å and 3 Dy at 2.56 Å"}, "shortest_distances_of_other_pairs_Å": {"Dy–Y": 3.6, "Dy–Dy": 3.71, "Y–Y": 3.71}, "lowest_mixture_of_other_formulas": [{"formula": "Dy2O2(CN2)", "space_group": "P-3m1", "share_of_atoms": 0.5, "formation_energy_eV_per_atom": -2.432, "structure_is_from": "the Materials Project"}, {"formula": "Y2O2(CN2)", "space_group": "P-3m1", "share_of_atoms": 0.5, "formation_energy_eV_per_atom": -2.399, "structure_is_from": "the Materials Project"}], "energy_above_that_mixture_meV_per_atom": 0}, "notes_on_the_results": {"notes": ["Through its 4 O and 3 N, Dy shares edges with 6 Dy and 3 Y. Through its 4 O and 3 N, Y shares edges with 3 Dy and 6 Y. That count leaves out C.", "The formation energy is relative to hcp Dy (taken without spin, though weak 5d moments would lower that metal by about 20 meV per atom in r²SCAN with 4f frozen), hcp Y (ferromagnetic in r²SCAN, unlike the real metal; the moments lower that metal by about 40 meV per Y atom), graphite, O₂ molecules and N₂ molecules.", "No moments survive from a start with parallel spins.", "The band gap is direct, at Γ."]}, "run_times": {"relaxation_and_ground_state": ["The learned potential PET-OMat, first guess at the structure, which DFT may not use (7 atoms): 10 s on 4 vCPUs (AMD EPYC).", "Our DFT code, r²SCAN single point, 2 runs (7 atoms): 9 s (108 k-points, spin-polarised) and 9 s (450 k-points) on 4 vCPUs (Intel Xeon).", "Our DFT code, r²SCAN relaxation (7 atoms, 108 k-points, 6 steps): 5 s on 4 vCPUs (AMD EPYC).", "Our DFT code, r²SCAN single point with band energies, 2 runs (7 atoms, 108 k-points): 9 s (bands at 4 k-points) and 20 s (bands at 100 k-points) on 4 vCPUs (Intel Xeon).", "Together these used 4.1 vCPU-minutes."]}}